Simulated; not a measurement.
{"formula": "Cr2RhWO8", "space_group": "Cmmm", "property": "effective masses", "method": {"name": "r²SCAN+U without spin–orbit coupling or phonons, as the bare bands' conductivity masses, averaged over each edge's carriers at 300 K", "program": "The DFT code and BoltzTraP2 26.3.1", "known_error": "We have no test on magnets or on bands as narrow as its electrons', whose masses depend strongly on the functional and the U, and whose real carriers often hop as small polarons."}, "notes": ["A carrier's mass is the harmonic mean over directions.", "The distance to the next band is the least at one k-point, among the states within 0.1 eV of the edge.", "Spin–orbit coupling on its heavy atoms can change the masses markedly.", "The moments are held in their order, which a real crystal may have lost at 300 K. Another order, even of nearly the same energy, can halve or double a heavy mass.", "These masses can depend strongly on the U, and with the same U two codes differed by a quarter in one of our tests. Real carriers in such a crystal may hop as small polarons, which are left out.", "The remaining notes are on the crystal's structure and ground state.", "In our tests on oxides, the gap in r²SCAN with a U missed measured ones by 0.5 eV on average, and was about as often too wide as too narrow.", "r²SCAN+U can choose the wrong magnetic order, or give one to a crystal that really has none."], "caution": "Some of these results are doubtful; see the notes after them.", "structure": {"cell": {"a": 6.374, "b": 6.55, "c": 5.967}, "sites": [["Cr", "4k", 0, 0, 0.2453], ["Rh", "2b", 0.5, 0, 0], ["W", "2c", 0.5, 0, 0.5], ["O", "4g", 0.1947, 0, 0], ["O", "4h", 0.199, 0, 0.5], ["O", "8n", 0, 0.3022, 0.2636]], "relaxed_in": "r²SCAN+U (U = 1 eV on Cr and 3 eV on W)", "starting_structure": "a calculated one from the Alexandria database"}, "values": {"electron_mass_mₑ": 3.2, "electron_masses_by_direction_mₑ": {"along a": 1.4, "along c": 6.5, "along b": 27}, "electron_density_of_states_mass_mₑ": 5.4, "effective_density_of_conduction_states_at_300_K_per_cm3": 3.2e+20, "distance_to_the_next_conduction_band_of_its_spin_eV": 0.52, "hole_mass_mₑ": 2.4, "hole_masses_by_direction_mₑ": {"along a": 1.5, "along c": 2.3, "along b": 6.2}, "hole_density_of_states_mass_mₑ": 2.4, "effective_density_of_valence_states_at_300_K_per_cm3": 9.5e+19, "distance_to_the_next_valence_band_of_its_spin_eV": 0.27}, "ground_state": {"method": "r²SCAN+U", "program": "dft", "energy_above_hull_meV_per_atom": 23, "magnetic_order": "antiferromagnetic"}, "notes_on_the_results": {"notes": ["The gap of these bands, 0.53 eV, is well under HSE06's, 1.20, but HSE06 can overstate the gaps of such compounds, so either may be the nearer.", "The real crystal may be a metal, without these band edges.", "The magnetic cell is twice as large as the crystal's primitive cell. That folds the bands, so the next band can be the same one, brought from another wavevector."]}, "run_times": {"this_property": ["r²SCAN+U single point with band energies, 5 runs (24 atoms, 144 k-points, spin-polarised): from 24 s (bands at 54 k-points) to 72 s (bands at 320 k-points) on 16 vCPUs (AMD EPYC), summing to 4.3 min.", "BoltzTraP2, band interpolation and Boltzmann transport (24 atoms, 8 bands, 492 irreducible k-points): 6 s on 4 vCPUs (AMD EPYC).", "Together these used 69 vCPU-minutes."]}}